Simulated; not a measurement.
{"formula": "ZrSe2", "space_group": "R-3m", "property": "band gap under pressure", "method": {"name": "r²SCAN+rVV10, from cells of slightly less and more volume with the shape and atoms relaxed, at 0 K", "program": "dft", "known_error": "In our tests of r²SCAN on nine mostly stiff crystals without moments, the gap's dE/d ln V was on average 1.0 eV from the measured one and its dE/dP 7 meV per GPa, though a soft crystal's error per GPa can be many times that."}, "notes": ["Its molecules, chains or layers are only weakly bound to one another, so the modulus, and any slope per GPa, is rough."], "caution": "Some of these results are doubtful; see the notes after them.", "structure": {"cell": {"a": 3.792, "c": 19.047}, "sites": [["Zr", "3a", 0, 0, 0], ["Se", "6c", 0, 0, 0.2511]], "relaxed_in": "r²SCAN+rVV10", "starting_structure": "a calculated one from the Alexandria database"}, "values": {"gap_slope_with_pressure_meV_per_GPa": -118, "gap_slope_with_log_volume_eV": 3.17, "least_direct_gap_slope_with_log_volume_eV": 0.76, "hydrostatic_bulk_modulus_GPa": 26.8}, "ground_state": {"method": "r²SCAN+rVV10", "program": "dft", "energy_above_hull_meV_per_atom": 10, "band_gap_eV": 0.55, "magnetic_order": "none"}, "notes_on_the_results": {"notes": ["With 2% less and more volume (steps of 0.02 in ln V), and the shape and atoms relaxed, the pressure changes by +0.60 and −0.48 GPa, which is a bulk modulus of 26.8 GPa. Each 1% of volume changes a by 0.14% and c by 0.72%.", "The r²SCAN+rVV10 gap changes by −65 meV when squeezed and by +62 meV when stretched, so dE/d ln V is 3.17 eV and dE/dP is −118.2 meV per GPa.", "The least direct gap changes by −16 meV when squeezed and by +15 meV when stretched, so its dE/d ln V is 0.76 eV and its dE/dP is −28.2 meV per GPa.", "A slope of under 1 eV in the volume is within the method's error, so even its sign is unsure.", "The remaining notes are on the crystal's structure and ground state.", "The crystal lies 10 meV per atom above another structure of this formula, one from the Materials Project in space group P-3m1.", "At its size, the gap in r²SCAN+rVV10 is typically 20 to 40% too narrow, by our tests, and can be under half the real one."]}, "run_times": {"this_property": ["r²SCAN+rVV10 relaxation in a fixed cell, 5 runs (3 atoms, 500 k-points): from 7 s (1 step) to 9 s (2 steps) on 4 vCPUs (AMD EPYC), summing to 38 s.", "r²SCAN+rVV10 single point with band energies, 3 runs (3 atoms, 256 k-points, bands at 35 k-points): 5 to 6 s each on 4 vCPUs (AMD EPYC), summing to 17 s.", "Together these used 3.7 vCPU-minutes."]}}